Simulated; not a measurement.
{"formula": "Sc7Sn3N2", "space_group": "Cmmm", "property": "orbital make-up of the electronic states", "method": {"name": "r²SCAN, with Löwdin's projections of the states", "program": "our DFT code", "known_error": "In our tests on 61 crystals, our DFT code and VASP agreed within 0.05 eV on a centre and 1 point on a share nine times in ten, but another choice of orbitals often changes a share by 10 to 60% of itself, and typically moves a centre by 0.1 eV, or by 0.3 for an early metal's d and 0.7 for a metal's p."}, "notes": ["Our DFT code projects the states on free atoms' orbitals, made orthogonal by Löwdin's method, and our own script averages over energy, so counts and shares are approximate.", "A shell's centre is the mean energy of the middle 80% of its filled states, over all its element's atoms, and its marks are the means around their 10% and 90% points. Its count includes its share of the bonds, so a formally empty shell has one too.", "What a shell has below the lowest energy that is counted, as in the 2s bands of N, O and F, is left out, so its count can be short.", "Energies are from the Fermi level, and states are counted down to −12 eV, or −17 for Sn 5s. A shell may have gaps between its marks, so its centre is a mean and needn't be a level. Weight in a distant band can pull a mark far out, and the centre too.", "Densities of states are of both spins, and are converged to about 5%, except beside narrow peaks and in dips. Those at the Fermi level are averaged over about 0.1 eV, so beside a steep edge they take in its tail.", "The rest of the states lies in shells that aren't named, such as most elements' outer s, or in no orbital, as between the atoms. Most metals' empty p shells aren't projected on, so their neighbours' counts and shares take in part of that weight.", "The d shell of Sc is wide enough to take in part of the neighbours' states, so its weight in the filled states and at the Fermi level can be too high.", "These states are calculated without spin–orbit coupling, which would split Sn 5p."], "caution": "The crystal's structure or ground state is in some doubt; see the notes after the results.", "values": {"filled_shells": {"Sc 3d": {"electrons_per_atom": 1.8, "centre_eV": -2.42, "lower_mark_eV": -5.8, "upper_mark_eV": -0.2}, "Sn 5s": {"electrons_per_atom": 1.4, "centre_eV": -8.2, "lower_mark_eV": -9.1, "upper_mark_eV": -5.7}, "Sn 5p": {"electrons_per_atom": 3.3, "centre_eV": -2.88, "lower_mark_eV": -4.8, "upper_mark_eV": -1.4}, "N 2p": {"electrons_per_atom": 4.2, "centre_eV": -4.64, "lower_mark_eV": -5.6, "upper_mark_eV": -3.5}}, "states_at_the_fermi_level_per_eV_per_atom": 0.59, "mean_states_per_eV_per_atom_in_ranges_from_the_fermi_level": {"−1.5 to 0 eV": 0.36, "−0.3 to 0 eV": 0.56, "0 to 0.3 eV": 0.57, "0 to 1.5 eV": 0.97}, "shares_at_the_fermi_level_percent": {"Sc 3d": 86, "Sn 5p": 5, "N 2p": 1, "Sn 5s": 1, "the rest": 7}, "states_at_the_fermi_level_per_eV_per_atom_of_its_element": {"Sc 3d": 0.86, "Sn 5s": 0.02, "Sn 5p": 0.12, "N 2p": 0.046}}, "structure": {"cell": {"a": 4.433, "b": 23.041, "c": 4.372}, "sites": [["Sc", "2a", 0, 0, 0], ["Sc", "4i", 0, 0.1969, 0], ["Sc", "4i", 0, 0.4022, 0], ["Sc", "4j", 0, 0.0967, 0.5], ["Sn", "2c", 0.5, 0, 0.5], ["Sn", "4j", 0, 0.3089, 0.5], ["N", "4i", 0, 0.0972, 0]], "relaxed_in": "r²SCAN", "starting_structure": "a calculated one from the Alexandria database"}, "ground_state": {"method": "r²SCAN", "program": "our DFT code", "energy_above_hull_meV_per_atom": 53, "magnetic_order": "ferromagnetic", "kind_of_order_is_decided_in_this_method": false}, "notes_on_the_results": {"notes": ["Within 1.5 eV of the Fermi level the density of states, per eV and atom and averaged over about 0.1 eV, is highest (1.48) at +0.90 eV. Within 1.5 eV of the Fermi level it is lowest (0.19) at −0.75 eV.", "The remaining notes are on the crystal's structure and ground state.", "Another structure of this formula, one from Alexandria in space group I4/mmm, lies 38 meV per atom below the crystal.", "The magnetic order is undecided, since the lowest states are too close to rank with confidence. DFT often gives a metal weak moments that the real one lacks, so this one's may not be real."]}, "run_times": {"this_property": ["Our DFT code, r²SCAN single point with density of states, 2 runs (12 atoms, 15×15×15 k-mesh for the density of states, spin-polarised): 89 s (8×8×8 k-mesh) and 3.6 min (12×12×12 k-mesh) on 16 vCPUs (AMD EPYC)."]}}